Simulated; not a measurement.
{"material": "amorphous Mg₀.₆B₀.₄O₁.₂ on 4H-SiC", "family": "amorphous insulators on GaN and silicon carbide", "design": {"channel": "4H-SiC", "host": "Mg", "guest": "B", "share": 0.4, "nitrogen": 0}, "what": "one periodic stack of amorphous Mg₀.₆B₀.₄O₁.₂ and 4H-SiC(0001), with two interfaces", "formula": "Mg33B22C120H24O78Si120", "method": "Quenched from the melt with the learned potential PET-MAD, and partly relaxed in r²SCAN with the channel's inner planes held. The barriers use this stack's line-up, HSE06 edges for the channel, and dielectric-dependent PBE0 edges for the vibrating glass. The channel is two mirrored halves, whose backs are capped with hydrogen and face each other across a gap.", "check_against_measurements": {"summary": "Barriers for holes were compared with 18 photoemission values from three groups, mostly of simple oxides on GaN. A change of insulator within one group's values was 0.63 eV off, against 1.03 eV for predicting no change, but among the metal oxides alone it was hardly better than predicting no change. Barriers for electrons failed the same check (1.6 eV off, no better than no change), and oxynitrides, the interface's own dipole and the other properties are unchecked.", "properties": {"barrier for holes": {"bar": "missed, with an error in a change of 0.63 eV, where 0.5 was allowed and predicting no change gives 1.03", "least_change_taken_as_resolved": "0.65 eV"}}, "failed": {"barrier for electrons": "an error in a change of 1.63 eV, against a bar of 0.50 and 1.60 for predicting no change"}}, "known_limit": "Against 12 measured cases on GaN and SiC, ten of this method's conduction edges were within about 0.8 eV, as often high as low. MgO's was about 3 eV too low, and that of an oxide of Al and Ti 1.5 eV too high. So a change in the barrier for electrons between insulators was no better than predicting none.", "caveats": ["By our own rule, a cell is partly crystallised if its cations' strongest Bragg peak is over half a perfect crystal's. Glassy ones have 0.15 to 0.4 of it, and some lie between.", "The hybrid's gaps of these glasses can miss those of real films by about 2 eV either way. Silica's is 9.9 eV against a measured 8.9 (Afanas'ev and Stesmans, 2000), and MgO's barriers on GaN are 2.3 eV for holes and 0.1 for electrons, against a measured 1.2 and 2.8 (Supardan and colleagues, 2019)."], "why_null": "On GaN, this method put the conduction edge about 3 eV too low for MgO, and 1.5 eV too high for an oxide of Al and Ti, so it gives no barrier for electrons for insulators like those.", "quench_ps": 14.4, "partly_crystallised": false, "strongest_bragg_peak_of_the_cations": 0.194, "barriers_ev": {"electrons": null, "holes": 3.747}, "r2scan_gap_at_one_k_point_ev": 3.038, "largest_force_left_ev_angstrom": 0.089, "structure_from_learned_potential": {"lattice_angstrom": [[9.228, 5.328, 0.0], [-9.228, 5.328, 0.0], [0.0, 0.0, 45.071]], "sites_fractional": [["Si", 0.9962, 0.5043, 0.6065], ["Si", 0.1649, 0.834, 0.6076], ["Si", 0.9943, 0.0043, 0.6095], ["Si", 0.1686, 0.3436, 0.6106], ["Si", 0.3365, 0.6766, 0.61], ["Si", 0.3329, 0.1709, 0.6073], ["Si", 0.5076, 0.5081, 0.6081], ["Si", 0.6647, 0.8424, 0.6102], ["Si", 0.4992, 0.0067, 0.6089], ["Si", 0.6715, 0.3391, 0.6055], ["Si", 0.8303, 0.6732, 0.6066], ["Si", 0.8314, 0.1724, 0.6089], ["C", 0.1664, 0.6676, 0.5941], ["C", 0.3313, 0.0029, 0.5941], ["C", 0.1646, 0.1729, 0.5958], ["C", 0.3373, 0.5066, 0.5963], ["C", 0.4997, 0.8397, 0.5945], ["C", 0.5022, 0.3384, 0.5941], ["C", 0.6665, 0.6755, 0.5937], ["C", 0.8313, 0.0053, 0.5945], ["C", 0.6659, 0.1706, 0.5934], ["C", 0.8335, 0.5077, 0.5925], ["C", 0.999, 0.8387, 0.5945], ["C", 0.0009, 0.3386, 0.5949], ["Si", 0.167, 0.6667, 0.5523], ["Si", 0.3331, 0.0003, 0.5523], ["Si", 0.1656, 0.1678, 0.553], ["Si", 0.334, 0.5012, 0.5531], ["Si", 0.5001, 0.8344, 0.5528], ["Si", 0.5003, 0.3342, 0.552], ["Si", 0.6664, 0.6688, 0.5521], ["Si", 0.8325, 0.0006, 0.5527], ["Si", 0.6663, 0.1665, 0.552], ["Si", 0.8335, 0.5014, 0.5512], ["Si", 0.9997, 0.8345, 0.5524], ["Si", 0.0005, 0.3338, 0.5526], ["C", 0.1667, 0.5, 0.5383], ["C", 0.3333, 0.8333, 0.5383], ["C", 0.1667, 1.0, 0.5383], ["C", 0.3333, 0.3333, 0.5383], ["C", 0.5, 0.6667, 0.5383], ["C", 0.5, 0.1667, 0.5383], ["C", 0.6667, 0.5, 0.5383], ["C", 0.8333, 0.8333, 0.5383], ["C", 0.6667, 1.0, 0.5383], ["C", 0.8333, 0.3333, 0.5383], ["C", 0.0, 0.6667, 0.5383], ["C", 0.0, 0.1667, 0.5383], ["Si", 0.1667, 0.5, 0.4963], ["Si", 0.3333, 0.8333, 0.4963], ["Si", 0.1667, 1.0, 0.4963], ["Si", 0.3333, 0.3333, 0.4963], ["Si", 0.5, 0.6667, 0.4963], ["Si", 0.5, 0.1667, 0.4963], ["Si", 0.6667, 0.5, 0.4963], ["Si", 0.8333, 0.8333, 0.4963], ["Si", 0.6667, 1.0, 0.4963], ["Si", 0.8333, 0.3333, 0.4963], ["Si", 0.0, 0.6667, 0.4963], ["Si", 0.0, 0.1667, 0.4963], ["C", 0.1667, 0.6667, 0.4823], ["C", 0.3333, 0.0, 0.4823], ["C", 0.1667, 0.1667, 0.4823], ["C", 0.3333, 0.5, 0.4823], ["C", 0.5, 0.8333, 0.4823], ["C", 0.5, 0.3333, 0.4823], ["C", 0.6667, 0.6667, 0.4823], ["C", 0.8333, 0.0, 0.4823], ["C", 0.6667, 0.1667, 0.4823], ["C", 0.8333, 0.5, 0.4823], ["C", 0.0, 0.8333, 0.4823], ["C", 0.0, 0.3333, 0.4823], ["Si", 0.1667, 0.6667, 0.4404], ["Si", 0.3333, 0.0, 0.4404], ["Si", 0.1667, 0.1667, 0.4404], ["Si", 0.3333, 0.5, 0.4404], ["Si", 0.5, 0.8333, 0.4404], ["Si", 0.5, 0.3333, 0.4404], ["Si", 0.6667, 0.6667, 0.4404], ["Si", 0.8333, 0.0, 0.4404], ["Si", 0.6667, 0.1667, 0.4404], ["Si", 0.8333, 0.5, 0.4404], ["Si", 0.0, 0.8333, 0.4404], ["Si", 0.0, 0.3333, 0.4404], ["C", 1.0, 0.5, 0.4266], ["C", 0.1667, 0.8333, 0.4266], ["C", 0.0, 0.0, 0.4266], ["C", 0.1667, 0.3333, 0.4266], ["C", 0.3333, 0.6667, 0.4266], ["C", 0.3333, 0.1667, 0.4266], ["C", 0.5, 0.5, 0.4266], ["C", 0.6667, 0.8333, 0.4266], ["C", 0.5, 1.0, 0.4266], ["C", 0.6667, 0.3333, 0.4266], ["C", 0.8333, 0.6667, 0.4266], ["C", 0.8333, 0.1667, 0.4266], ["Si", 1.0, 0.5, 0.3846], ["Si", 0.1667, 0.8333, 0.3846], ["Si", 0.0, 0.0, 0.3846], ["Si", 0.1667, 0.3333, 0.3846], ["Si", 0.3333, 0.6667, 0.3846], ["Si", 0.3333, 0.1667, 0.3846], ["Si", 0.5, 0.5, 0.3846], ["Si", 0.6667, 0.8333, 0.3846], ["Si", 0.5, 1.0, 0.3846], ["Si", 0.6667, 0.3333, 0.3846], ["Si", 0.8333, 0.6667, 0.3846], ["Si", 0.8333, 0.1667, 0.3846], ["C", 0.1667, 0.6667, 0.3706], ["C", 0.3333, 0.0, 0.3706], ["C", 0.1667, 0.1667, 0.3706], ["C", 0.3333, 0.5, 0.3706], ["C", 0.5, 0.8333, 0.3706], ["C", 0.5, 0.3333, 0.3706], ["C", 0.6667, 0.6667, 0.3706], ["C", 0.8333, 0.0, 0.3706], ["C", 0.6667, 0.1667, 0.3706], ["C", 0.8333, 0.5, 0.3706], ["C", 0.0, 0.8333, 0.3706], ["C", 0.0, 0.3333, 0.3706], ["H", 0.1667, 0.6667, 0.3468], ["H", 0.3333, 0.0, 0.3468], ["H", 0.1667, 0.1667, 0.3468], ["H", 0.3333, 0.5, 0.3468], ["H", 0.5, 0.8333, 0.3468], ["H", 0.5, 0.3333, 0.3468], ["H", 0.6667, 0.6667, 0.3468], ["H", 0.8333, 0.0, 0.3468], ["H", 0.6667, 0.1667, 0.3468], ["H", 0.8333, 0.5, 0.3468], ["H", 0.0, 0.8333, 0.3468], ["H", 0.0, 0.3333, 0.3468], ["Si", 0.0041, 0.5032, 0.9989], ["Si", 0.1721, 0.8362, 0.9998], ["Si", 0.0002, 0.9945, 0.9997], ["Si", 0.1692, 0.3313, 0.0005], ["Si", 0.3397, 0.6697, 0.0018], ["Si", 0.3364, 0.1651, 0.9996], ["Si", 0.5019, 0.5046, 0.0002], ["Si", 0.6644, 0.83, 0.0006], ["Si", 0.5052, 0.0023, 0.9999], ["Si", 0.671, 0.3359, 0.9978], ["Si", 0.8355, 0.6687, 0.9995], ["Si", 0.8397, 0.1687, 0.9993], ["C", 0.1713, 0.668, 0.0136], ["C", 0.3379, 0.0011, 0.0141], ["C", 0.1672, 0.1642, 0.0137], ["C", 0.3347, 0.5, 0.0144], ["C", 0.5028, 0.8349, 0.0148], ["C", 0.5026, 0.3368, 0.0125], ["C", 0.6682, 0.6668, 0.0142], ["C", 0.8331, 0.9977, 0.0131], ["C", 0.6719, 0.1694, 0.0135], ["C", 0.8372, 0.5021, 0.013], ["C", 0.0031, 0.8323, 0.0144], ["C", 0.0044, 0.3361, 0.0135], ["Si", 0.1672, 0.6668, 0.0558], ["Si", 0.334, 0.0003, 0.0558], ["Si", 0.1665, 0.1659, 0.0557], ["Si", 0.3333, 0.4996, 0.0562], ["Si", 0.5006, 0.834, 0.0564], ["Si", 0.5007, 0.3342, 0.0552], ["Si", 0.6671, 0.6665, 0.056], ["Si", 0.8329, 0.9994, 0.0555], ["Si", 0.6677, 0.1675, 0.0554], ["Si", 0.834, 0.5002, 0.0552], ["Si", 0.0006, 0.8332, 0.0558], ["Si", 0.0004, 0.334, 0.0556], ["C", 0.1667, 0.5, 0.0697], ["C", 0.3333, 0.8333, 0.0697], ["C", 0.1667, 1.0, 0.0697], ["C", 0.3333, 0.3333, 0.0697], ["C", 0.5, 0.6667, 0.0697], ["C", 0.5, 0.1667, 0.0697], ["C", 0.6667, 0.5, 0.0697], ["C", 0.8333, 0.8333, 0.0697], ["C", 0.6667, 1.0, 0.0697], ["C", 0.8333, 0.3333, 0.0697], ["C", 0.0, 0.6667, 0.0697], ["C", 0.0, 0.1667, 0.0697], ["Si", 0.1667, 0.5, 0.1117], ["Si", 0.3333, 0.8333, 0.1117], ["Si", 0.1667, 1.0, 0.1117], ["Si", 0.3333, 0.3333, 0.1117], ["Si", 0.5, 0.6667, 0.1117], ["Si", 0.5, 0.1667, 0.1117], ["Si", 0.6667, 0.5, 0.1117], ["Si", 0.8333, 0.8333, 0.1117], ["Si", 0.6667, 1.0, 0.1117], ["Si", 0.8333, 0.3333, 0.1117], ["Si", 0.0, 0.6667, 0.1117], ["Si", 0.0, 0.1667, 0.1117], ["C", 0.1667, 0.6667, 0.1257], ["C", 0.3333, 0.0, 0.1257], ["C", 0.1667, 0.1667, 0.1257], ["C", 0.3333, 0.5, 0.1257], ["C", 0.5, 0.8333, 0.1257], ["C", 0.5, 0.3333, 0.1257], ["C", 0.6667, 0.6667, 0.1257], ["C", 0.8333, 0.0, 0.1257], ["C", 0.6667, 0.1667, 0.1257], ["C", 0.8333, 0.5, 0.1257], ["C", 0.0, 0.8333, 0.1257], ["C", 0.0, 0.3333, 0.1257], ["Si", 0.1667, 0.6667, 0.1676], ["Si", 0.3333, 0.0, 0.1676], ["Si", 0.1667, 0.1667, 0.1676], ["Si", 0.3333, 0.5, 0.1676], ["Si", 0.5, 0.8333, 0.1676], ["Si", 0.5, 0.3333, 0.1676], ["Si", 0.6667, 0.6667, 0.1676], ["Si", 0.8333, 0.0, 0.1676], ["Si", 0.6667, 0.1667, 0.1676], ["Si", 0.8333, 0.5, 0.1676], ["Si", 0.0, 0.8333, 0.1676], ["Si", 0.0, 0.3333, 0.1676], ["C", 1.0, 0.5, 0.1814], ["C", 0.1667, 0.8333, 0.1814], ["C", 0.0, 0.0, 0.1814], ["C", 0.1667, 0.3333, 0.1814], ["C", 0.3333, 0.6667, 0.1814], ["C", 0.3333, 0.1667, 0.1814], ["C", 0.5, 0.5, 0.1814], ["C", 0.6667, 0.8333, 0.1814], ["C", 0.5, 1.0, 0.1814], ["C", 0.6667, 0.3333, 0.1814], ["C", 0.8333, 0.6667, 0.1814], ["C", 0.8333, 0.1667, 0.1814], ["Si", 1.0, 0.5, 0.2235], ["Si", 0.1667, 0.8333, 0.2235], ["Si", 0.0, 0.0, 0.2235], ["Si", 0.1667, 0.3333, 0.2235], ["Si", 0.3333, 0.6667, 0.2235], ["Si", 0.3333, 0.1667, 0.2235], ["Si", 0.5, 0.5, 0.2235], ["Si", 0.6667, 0.8333, 0.2235], ["Si", 0.5, 1.0, 0.2235], ["Si", 0.6667, 0.3333, 0.2235], ["Si", 0.8333, 0.6667, 0.2235], ["Si", 0.8333, 0.1667, 0.2235], ["C", 0.1667, 0.6667, 0.2375], ["C", 0.3333, 0.0, 0.2375], ["C", 0.1667, 0.1667, 0.2375], ["C", 0.3333, 0.5, 0.2375], ["C", 0.5, 0.8333, 0.2375], ["C", 0.5, 0.3333, 0.2375], ["C", 0.6667, 0.6667, 0.2375], ["C", 0.8333, 0.0, 0.2375], ["C", 0.6667, 0.1667, 0.2375], ["C", 0.8333, 0.5, 0.2375], ["C", 0.0, 0.8333, 0.2375], ["C", 0.0, 0.3333, 0.2375], ["H", 0.1667, 0.6667, 0.2612], ["H", 0.3333, 0.0, 0.2612], ["H", 0.1667, 0.1667, 0.2612], ["H", 0.3333, 0.5, 0.2612], ["H", 0.5, 0.8333, 0.2612], ["H", 0.5, 0.3333, 0.2612], ["H", 0.6667, 0.6667, 0.2612], ["H", 0.8333, 0.0, 0.2612], ["H", 0.6667, 0.1667, 0.2612], ["H", 0.8333, 0.5, 0.2612], ["H", 0.0, 0.8333, 0.2612], ["H", 0.0, 0.3333, 0.2612], ["O", 0.1789, 0.1577, 0.9178], ["O", 0.1659, 0.5041, 0.6895], ["B", 0.248, 0.3401, 0.724], ["O", 0.7573, 0.1913, 0.738], ["B", 0.5717, 0.4651, 0.8195], ["B", 0.8242, 0.7223, 0.7629], ["Mg", 0.2175, 0.9951, 0.9347], ["O", 0.8552, 0.1739, 0.9631], ["O", 0.7408, 0.86, 0.7981], ["O", 0.8262, 0.1803, 0.6444], ["Mg", 0.5047, 0.9309, 0.7831], ["Mg", 0.2814, 0.3936, 0.8425], ["O", 0.2738, 0.4504, 0.7427], ["B", 0.3405, 0.9567, 0.8792], ["Mg", 0.4959, 0.8608, 0.6707], ["O", 0.4526, 0.3616, 0.8345], ["B", 0.2605, 0.2344, 0.8938], ["Mg", 0.8183, 0.8272, 0.9378], ["O", 0.046, 0.6376, 0.7407], ["B", 0.7916, 0.0722, 0.8991], ["O", 0.8868, 0.0893, 0.7112], ["Mg", 0.3551, 0.3597, 0.7703], ["Mg", 0.4951, 0.3969, 0.699], ["O", 0.6438, 0.2434, 0.8413], ["Mg", 0.3589, 0.3274, 0.9417], ["Mg", 0.2228, 0.6041, 0.7301], ["O", 0.2165, 0.2566, 0.8034], ["O", 0.4091, 0.3203, 0.8987], ["O", 0.8362, 0.6792, 0.9635], ["B", 0.0647, 0.1797, 0.8012], ["B", 0.838, 0.4145, 0.6579], ["O", 0.9897, 0.9831, 0.9636], ["Mg", 0.0009, 0.0626, 0.7412], ["O", 0.9751, 0.9927, 0.6456], ["O", 0.3435, 0.7999, 0.7083], ["Mg", 0.8228, 0.2178, 0.8391], ["O", 0.4329, 0.0195, 0.7391], ["Mg", 0.144, 0.8338, 0.8434], ["B", 0.4987, 0.6668, 0.9527], ["O", 0.3645, 0.6693, 0.9642], ["Mg", 0.2899, 0.0691, 0.723], ["O", 0.9714, 0.5011, 0.6438], ["B", 0.0653, 0.7574, 0.7246], ["O", 0.6787, 0.5612, 0.6879], ["Mg", 0.8489, 0.5314, 0.8079], ["O", 0.6592, 0.0377, 0.6944], ["O", 0.2018, 0.5224, 0.8306], ["O", 0.3393, 0.0612, 0.8608], ["O", 0.818, 0.3895, 0.687], ["O", 0.8108, 0.6653, 0.6437], ["O", 0.144, 0.9392, 0.8081], ["O", 0.4897, 0.5277, 0.9624], ["O", 0.3354, 0.1616, 0.9638], ["O", 0.4408, 0.5986, 0.8704], ["O", 0.1924, 0.2269, 0.8679], ["Mg", 0.9312, 0.8896, 0.8175], ["Mg", 0.8259, 0.0266, 0.6677], ["B", 0.6011, 0.1717, 0.8146], ["O", 0.3368, 0.6943, 0.6458], ["Mg", 0.1248, 0.7911, 0.7782], ["O", 0.3454, 0.1845, 0.6429], ["Mg", 0.3646, 0.7084, 0.8463], ["O", 0.7347, 0.5972, 0.7474], ["B", 0.9429, 0.798, 0.8902], ["O", 0.4566, 0.2032, 0.6891], ["O", 0.4758, 0.1277, 0.7988], ["O", 0.7999, 0.719, 0.8983], ["O", 0.2572, 0.5013, 0.908], ["O", 0.6958, 0.1302, 0.8022], ["O", 0.5252, 0.3583, 0.7434], ["B", 0.0798, 0.5207, 0.821], ["O", 0.5172, 0.0011, 0.9642], ["O", 0.7178, 0.8526, 0.8485], ["Mg", 0.5881, 0.207, 0.7535], ["O", 0.7243, 0.3972, 0.7755], ["O", 0.5544, 0.4811, 0.789], ["O", 0.0133, 0.7277, 0.696], ["O", 0.5012, 0.0164, 0.6448], ["O", 0.8678, 0.008, 0.9109], ["B", 0.6532, 0.848, 0.8227], ["Mg", 0.0391, 0.874, 0.6661], ["Mg", 0.1569, 0.6629, 0.6674], ["O", 0.5433, 0.519, 0.6446], ["Mg", 0.6296, 0.1802, 0.6717], ["O", 0.8963, 0.7215, 0.7873], ["O", 0.2804, 0.3621, 0.6935], ["O", 0.0452, 0.8199, 0.9111], ["Mg", 0.9855, 0.0694, 0.8691], ["O", 0.0224, 0.521, 0.9621], ["O", 0.1762, 0.3654, 0.6471], ["B", 0.7227, 0.8714, 0.7676], ["O", 0.8316, 0.8519, 0.7524], ["O", 0.1725, 0.835, 0.9639], ["Mg", 0.6852, 0.1732, 0.946], ["Mg", 0.3032, 0.1271, 0.8195], ["Mg", 0.482, 0.8964, 0.9275], ["O", 0.3684, 0.9769, 0.9087], ["Mg", 0.8339, 0.5495, 0.7109], ["O", 0.6659, 0.054, 0.9108], ["B", 0.7649, 0.1036, 0.7162], ["Mg", 0.5004, 0.2631, 0.867], ["Mg", 0.0117, 0.1482, 0.9414], ["O", 0.0719, 0.6474, 0.8181], ["O", 0.4991, 0.689, 0.9204], ["O", 0.5165, 0.8249, 0.8183], ["Mg", 0.863, 0.256, 0.7754], ["O", 0.1153, 0.8882, 0.739], ["O", 0.704, 0.3528, 0.642], ["O", 0.6601, 0.8516, 0.6464], ["O", 0.1748, 0.3322, 0.9634], ["B", 0.369, 0.872, 0.735], ["O", 0.2103, 0.0346, 0.6837], ["O", 0.986, 0.8611, 0.8618], ["Mg", 0.9988, 0.6808, 0.9441], ["O", 0.6284, 0.8974, 0.7555], ["O", 0.6739, 0.3317, 0.9624], ["O", 0.997, 0.1787, 0.7752], ["B", 0.6405, 0.4574, 0.7637], ["O", 0.9501, 0.3946, 0.8135], ["O", 0.698, 0.5518, 0.8342], ["O", 0.9821, 0.1015, 0.8249], ["O", 0.8639, 0.1643, 0.876], ["O", 0.1516, 0.8149, 0.643], ["O", 0.2219, 0.2092, 0.736], ["B", 0.3932, 0.5889, 0.8996], ["Mg", 0.1811, 0.5038, 0.9458], ["B", 0.3336, 0.1346, 0.671], ["O", 0.3175, 0.789, 0.7612], ["B", 0.2045, 0.4176, 0.6755], ["O", 0.6348, 0.7949, 0.9635], ["Mg", 0.6602, 0.6686, 0.8669], ["B", 0.6782, 0.5852, 0.6586], ["O", 0.2974, 0.8232, 0.8659]]}, "structure_after_r2scan": {"lattice_angstrom": [[9.228, 5.328, 0.0], [-9.228, 5.328, 0.0], [0.0, 0.0, 45.071]], "sites_fractional": [["Si", 0.9952, 0.5011, 0.6063], ["Si", 0.1638, 0.8304, 0.6077], ["Si", 0.9945, 0.0015, 0.6091], ["Si", 0.1679, 0.34, 0.6101], ["Si", 0.3356, 0.6727, 0.6093], ["Si", 0.3322, 0.1675, 0.6073], ["Si", 0.5056, 0.5044, 0.6078], ["Si", 0.6636, 0.8378, 0.6095], ["Si", 0.4978, 0.0028, 0.6085], ["Si", 0.6704, 0.3361, 0.6054], ["Si", 0.8285, 0.6693, 0.6065], ["Si", 0.8302, 0.1689, 0.6087], ["C", 0.1655, 0.6649, 0.594], ["C", 0.33, 0.9999, 0.5942], ["C", 0.1646, 0.1703, 0.5958], ["C", 0.336, 0.5034, 0.596], ["C", 0.4989, 0.8367, 0.5942], ["C", 0.5009, 0.3352, 0.5942], ["C", 0.6653, 0.672, 0.5936], ["C", 0.831, 0.0026, 0.5944], ["C", 0.665, 0.1679, 0.5934], ["C", 0.8326, 0.505, 0.5926], ["C", 0.998, 0.8354, 0.5946], ["C", 1.0, 0.3357, 0.595], ["Si", 0.1667, 0.6661, 0.5522], ["Si", 0.3327, 0.9996, 0.5523], ["Si", 0.1657, 0.1673, 0.5529], ["Si", 0.3339, 0.5007, 0.553], ["Si", 0.5, 0.8339, 0.5526], ["Si", 0.5002, 0.3335, 0.5521], ["Si", 0.6663, 0.6682, 0.552], ["Si", 0.8325, 0.0002, 0.5526], ["Si", 0.6661, 0.166, 0.552], ["Si", 0.8334, 0.5011, 0.5513], ["Si", 0.9994, 0.8338, 0.5524], ["Si", 0.0003, 0.3333, 0.5526], ["C", 0.1667, 0.5, 0.5383], ["C", 0.3333, 0.8333, 0.5383], ["C", 0.1667, 1.0, 0.5383], ["C", 0.3333, 0.3333, 0.5383], ["C", 0.5, 0.6667, 0.5383], ["C", 0.5, 0.1667, 0.5383], ["C", 0.6667, 0.5, 0.5383], ["C", 0.8333, 0.8333, 0.5383], ["C", 0.6667, 1.0, 0.5383], ["C", 0.8333, 0.3333, 0.5383], ["C", 0.0, 0.6667, 0.5383], ["C", 0.0, 0.1667, 0.5383], ["Si", 0.1667, 0.5, 0.4963], ["Si", 0.3333, 0.8333, 0.4963], ["Si", 0.1667, 1.0, 0.4963], ["Si", 0.3333, 0.3333, 0.4963], ["Si", 0.5, 0.6667, 0.4963], ["Si", 0.5, 0.1667, 0.4963], ["Si", 0.6667, 0.5, 0.4963], ["Si", 0.8333, 0.8333, 0.4963], ["Si", 0.6667, 1.0, 0.4963], ["Si", 0.8333, 0.3333, 0.4963], ["Si", 0.0, 0.6667, 0.4963], ["Si", 0.0, 0.1667, 0.4963], ["C", 0.1667, 0.6667, 0.4823], ["C", 0.3333, 0.0, 0.4823], ["C", 0.1667, 0.1667, 0.4823], ["C", 0.3333, 0.5, 0.4823], ["C", 0.5, 0.8333, 0.4823], ["C", 0.5, 0.3333, 0.4823], ["C", 0.6667, 0.6667, 0.4823], ["C", 0.8333, 0.0, 0.4823], ["C", 0.6667, 0.1667, 0.4823], ["C", 0.8333, 0.5, 0.4823], ["C", 0.0, 0.8333, 0.4823], ["C", 0.0, 0.3333, 0.4823], ["Si", 0.1667, 0.6667, 0.4404], ["Si", 0.3333, 0.0, 0.4404], ["Si", 0.1667, 0.1667, 0.4404], ["Si", 0.3333, 0.5, 0.4404], ["Si", 0.5, 0.8333, 0.4404], ["Si", 0.5, 0.3333, 0.4404], ["Si", 0.6667, 0.6667, 0.4404], ["Si", 0.8333, 0.0, 0.4404], ["Si", 0.6667, 0.1667, 0.4404], ["Si", 0.8333, 0.5, 0.4404], ["Si", 0.0, 0.8333, 0.4404], ["Si", 0.0, 0.3333, 0.4404], ["C", 1.0, 0.5, 0.4266], ["C", 0.1667, 0.8333, 0.4266], ["C", 0.0, 0.0, 0.4266], ["C", 0.1667, 0.3333, 0.4266], ["C", 0.3333, 0.6667, 0.4266], ["C", 0.3333, 0.1667, 0.4266], ["C", 0.5, 0.5, 0.4266], ["C", 0.6667, 0.8333, 0.4266], ["C", 0.5, 1.0, 0.4266], ["C", 0.6667, 0.3333, 0.4266], ["C", 0.8333, 0.6667, 0.4266], ["C", 0.8333, 0.1667, 0.4266], ["Si", 1.0, 0.5, 0.3846], ["Si", 0.1667, 0.8333, 0.3846], ["Si", 0.0, 0.0, 0.3846], ["Si", 0.1667, 0.3333, 0.3846], ["Si", 0.3333, 0.6667, 0.3846], ["Si", 0.3333, 0.1667, 0.3846], ["Si", 0.5, 0.5, 0.3846], ["Si", 0.6667, 0.8333, 0.3846], ["Si", 0.5, 1.0, 0.3846], ["Si", 0.6667, 0.3333, 0.3846], ["Si", 0.8333, 0.6667, 0.3846], ["Si", 0.8333, 0.1667, 0.3846], ["C", 0.1667, 0.6667, 0.3706], ["C", 0.3333, 0.0, 0.3706], ["C", 0.1667, 0.1667, 0.3706], ["C", 0.3333, 0.5, 0.3706], ["C", 0.5, 0.8333, 0.3706], ["C", 0.5, 0.3333, 0.3706], ["C", 0.6667, 0.6667, 0.3706], ["C", 0.8333, 0.0, 0.3706], ["C", 0.6667, 0.1667, 0.3706], ["C", 0.8333, 0.5, 0.3706], ["C", 0.0, 0.8333, 0.3706], ["C", 0.0, 0.3333, 0.3706], ["H", 0.1667, 0.6667, 0.3468], ["H", 0.3333, 0.0, 0.3468], ["H", 0.1667, 0.1667, 0.3468], ["H", 0.3333, 0.5, 0.3468], ["H", 0.5, 0.8333, 0.3468], ["H", 0.5, 0.3333, 0.3468], ["H", 0.6667, 0.6667, 0.3468], ["H", 0.8333, 0.0, 0.3468], ["H", 0.6667, 0.1667, 0.3468], ["H", 0.8333, 0.5, 0.3468], ["H", 0.0, 0.8333, 0.3468], ["H", 0.0, 0.3333, 0.3468], ["Si", 0.0021, 0.4991, 0.9991], ["Si", 0.1696, 0.8327, 0.0003], ["Si", 0.9977, 0.9905, 0.0001], ["Si", 0.1662, 0.3266, 0.0009], ["Si", 0.3374, 0.6666, 0.0017], ["Si", 0.3339, 0.1618, 0.9994], ["Si", 0.4997, 0.5001, 0.0004], ["Si", 0.6621, 0.8266, 0.0007], ["Si", 0.5026, 0.9992, 0.0001], ["Si", 0.6692, 0.3327, 0.9976], ["Si", 0.833, 0.6646, 1.0], ["Si", 0.8371, 0.1652, 0.9993], ["C", 0.1694, 0.6649, 0.0136], ["C", 0.3359, 0.9985, 0.0141], ["C", 0.1654, 0.1607, 0.0138], ["C", 0.3325, 0.4969, 0.0143], ["C", 0.5008, 0.832, 0.0147], ["C", 0.5008, 0.3332, 0.0123], ["C", 0.6661, 0.6637, 0.0142], ["C", 0.8311, 0.9948, 0.013], ["C", 0.6699, 0.1665, 0.0134], ["C", 0.8352, 0.4986, 0.013], ["C", 0.0009, 0.829, 0.0146], ["C", 0.0019, 0.3324, 0.0135], ["Si", 0.167, 0.6662, 0.0558], ["Si", 0.3337, 0.9999, 0.0557], ["Si", 0.1662, 0.1652, 0.0557], ["Si", 0.3329, 0.4991, 0.0562], ["Si", 0.5002, 0.8335, 0.0563], ["Si", 0.5003, 0.3335, 0.0551], ["Si", 0.6667, 0.6659, 0.056], ["Si", 0.8323, 0.9987, 0.0555], ["Si", 0.6675, 0.167, 0.0553], ["Si", 0.8337, 0.4995, 0.0552], ["Si", 0.0003, 0.8327, 0.0559], ["Si", 0.9999, 0.3333, 0.0556], ["C", 0.1667, 0.5, 0.0697], ["C", 0.3333, 0.8333, 0.0697], ["C", 0.1667, 1.0, 0.0697], ["C", 0.3333, 0.3333, 0.0697], ["C", 0.5, 0.6667, 0.0697], ["C", 0.5, 0.1667, 0.0697], ["C", 0.6667, 0.5, 0.0697], ["C", 0.8333, 0.8333, 0.0697], ["C", 0.6667, 1.0, 0.0697], ["C", 0.8333, 0.3333, 0.0697], ["C", 0.0, 0.6667, 0.0697], ["C", 0.0, 0.1667, 0.0697], ["Si", 0.1667, 0.5, 0.1117], ["Si", 0.3333, 0.8333, 0.1117], ["Si", 0.1667, 1.0, 0.1117], ["Si", 0.3333, 0.3333, 0.1117], ["Si", 0.5, 0.6667, 0.1117], ["Si", 0.5, 0.1667, 0.1117], ["Si", 0.6667, 0.5, 0.1117], ["Si", 0.8333, 0.8333, 0.1117], ["Si", 0.6667, 1.0, 0.1117], ["Si", 0.8333, 0.3333, 0.1117], ["Si", 0.0, 0.6667, 0.1117], ["Si", 0.0, 0.1667, 0.1117], ["C", 0.1667, 0.6667, 0.1257], ["C", 0.3333, 0.0, 0.1257], ["C", 0.1667, 0.1667, 0.1257], ["C", 0.3333, 0.5, 0.1257], ["C", 0.5, 0.8333, 0.1257], ["C", 0.5, 0.3333, 0.1257], ["C", 0.6667, 0.6667, 0.1257], ["C", 0.8333, 0.0, 0.1257], ["C", 0.6667, 0.1667, 0.1257], ["C", 0.8333, 0.5, 0.1257], ["C", 0.0, 0.8333, 0.1257], ["C", 0.0, 0.3333, 0.1257], ["Si", 0.1667, 0.6667, 0.1676], ["Si", 0.3333, 0.0, 0.1676], ["Si", 0.1667, 0.1667, 0.1676], ["Si", 0.3333, 0.5, 0.1676], ["Si", 0.5, 0.8333, 0.1676], ["Si", 0.5, 0.3333, 0.1676], ["Si", 0.6667, 0.6667, 0.1676], ["Si", 0.8333, 0.0, 0.1676], ["Si", 0.6667, 0.1667, 0.1676], ["Si", 0.8333, 0.5, 0.1676], ["Si", 0.0, 0.8333, 0.1676], ["Si", 0.0, 0.3333, 0.1676], ["C", 1.0, 0.5, 0.1814], ["C", 0.1667, 0.8333, 0.1814], ["C", 0.0, 0.0, 0.1814], ["C", 0.1667, 0.3333, 0.1814], ["C", 0.3333, 0.6667, 0.1814], ["C", 0.3333, 0.1667, 0.1814], ["C", 0.5, 0.5, 0.1814], ["C", 0.6667, 0.8333, 0.1814], ["C", 0.5, 1.0, 0.1814], ["C", 0.6667, 0.3333, 0.1814], ["C", 0.8333, 0.6667, 0.1814], ["C", 0.8333, 0.1667, 0.1814], ["Si", 1.0, 0.5, 0.2235], ["Si", 0.1667, 0.8333, 0.2235], ["Si", 0.0, 0.0, 0.2235], ["Si", 0.1667, 0.3333, 0.2235], ["Si", 0.3333, 0.6667, 0.2235], ["Si", 0.3333, 0.1667, 0.2235], ["Si", 0.5, 0.5, 0.2235], ["Si", 0.6667, 0.8333, 0.2235], ["Si", 0.5, 1.0, 0.2235], ["Si", 0.6667, 0.3333, 0.2235], ["Si", 0.8333, 0.6667, 0.2235], ["Si", 0.8333, 0.1667, 0.2235], ["C", 0.1667, 0.6667, 0.2375], ["C", 0.3333, 0.0, 0.2375], ["C", 0.1667, 0.1667, 0.2375], ["C", 0.3333, 0.5, 0.2375], ["C", 0.5, 0.8333, 0.2375], ["C", 0.5, 0.3333, 0.2375], ["C", 0.6667, 0.6667, 0.2375], ["C", 0.8333, 0.0, 0.2375], ["C", 0.6667, 0.1667, 0.2375], ["C", 0.8333, 0.5, 0.2375], ["C", 0.0, 0.8333, 0.2375], ["C", 0.0, 0.3333, 0.2375], ["H", 0.1667, 0.6667, 0.2612], ["H", 0.3333, 0.0, 0.2612], ["H", 0.1667, 0.1667, 0.2612], ["H", 0.3333, 0.5, 0.2612], ["H", 0.5, 0.8333, 0.2612], ["H", 0.5, 0.3333, 0.2612], ["H", 0.6667, 0.6667, 0.2612], ["H", 0.8333, 0.0, 0.2612], ["H", 0.6667, 0.1667, 0.2612], ["H", 0.8333, 0.5, 0.2612], ["H", 0.0, 0.8333, 0.2612], ["H", 0.0, 0.3333, 0.2612], ["O", 0.1662, 0.1406, 0.9175], ["O", 0.1606, 0.4935, 0.6893], ["B", 0.2364, 0.3237, 0.7237], ["O", 0.7622, 0.1718, 0.7374], ["B", 0.5587, 0.4299, 0.8197], ["B", 0.8048, 0.6931, 0.7634], ["Mg", 0.214, 0.9857, 0.9358], ["O", 0.8505, 0.1679, 0.9629], ["O", 0.7255, 0.835, 0.7968], ["O", 0.8219, 0.1731, 0.6445], ["Mg", 0.491, 0.9088, 0.7833], ["Mg", 0.2731, 0.365, 0.8418], ["O", 0.2545, 0.4293, 0.7431], ["B", 0.3238, 0.9217, 0.8803], ["Mg", 0.4952, 0.8519, 0.6693], ["O", 0.4423, 0.3249, 0.835], ["B", 0.2541, 0.2105, 0.8936], ["Mg", 0.8133, 0.8147, 0.9386], ["O", 0.0338, 0.6333, 0.7405], ["B", 0.7843, 0.057, 0.8997], ["O", 0.8828, 0.0609, 0.7107], ["Mg", 0.3377, 0.3322, 0.7698], ["Mg", 0.4892, 0.3831, 0.6978], ["O", 0.6358, 0.2092, 0.8419], ["Mg", 0.346, 0.3211, 0.9412], ["Mg", 0.2126, 0.5889, 0.73], ["O", 0.2047, 0.2274, 0.8036], ["O", 0.4024, 0.2891, 0.8989], ["O", 0.8321, 0.6713, 0.964], ["B", 0.0531, 0.146, 0.8016], ["B", 0.8375, 0.4113, 0.6579], ["O", 0.9852, 0.975, 0.964], ["Mg", 0.9975, 0.023, 0.7397], ["O", 0.9767, 0.9896, 0.6452], ["O", 0.3339, 0.7848, 0.7075], ["Mg", 0.8179, 0.1854, 0.8381], ["O", 0.4277, 0.0022, 0.7391], ["Mg", 0.1297, 0.8053, 0.8438], ["B", 0.4959, 0.6582, 0.9529], ["O", 0.362, 0.6644, 0.9638], ["Mg", 0.2926, 0.0617, 0.7229], ["O", 0.9709, 0.497, 0.6439], ["B", 0.0522, 0.7545, 0.725], ["O", 0.6714, 0.5525, 0.6878], ["Mg", 0.8377, 0.5023, 0.8069], ["O", 0.6593, 0.0251, 0.6937], ["O", 0.1935, 0.4955, 0.8305], ["O", 0.3255, 0.0259, 0.8615], ["O", 0.8179, 0.3847, 0.687], ["O", 0.807, 0.6595, 0.6438], ["O", 0.1266, 0.9124, 0.8092], ["O", 0.4861, 0.5207, 0.9625], ["O", 0.3307, 0.1578, 0.9635], ["O", 0.4343, 0.5748, 0.8709], ["O", 0.1889, 0.1999, 0.8671], ["Mg", 0.9103, 0.8603, 0.819], ["Mg", 0.825, 0.0162, 0.6664], ["B", 0.5902, 0.1372, 0.8153], ["O", 0.3362, 0.6868, 0.6453], ["Mg", 0.1103, 0.7723, 0.7782], ["O", 0.3437, 0.1771, 0.6431], ["Mg", 0.3532, 0.6809, 0.8472], ["O", 0.7162, 0.5676, 0.748], ["B", 0.9313, 0.7758, 0.8909], ["O", 0.4595, 0.1912, 0.6887], ["O", 0.4591, 0.0835, 0.8014], ["O", 0.7886, 0.696, 0.899], ["O", 0.2643, 0.4687, 0.9108], ["O", 0.6878, 0.1023, 0.8015], ["O", 0.5115, 0.33, 0.7428], ["B", 0.0713, 0.4918, 0.8202], ["O", 0.5136, 0.9972, 0.9644], ["O", 0.7074, 0.8196, 0.8468], ["Mg", 0.5932, 0.1898, 0.7494], ["O", 0.7084, 0.3678, 0.7754], ["O", 0.5361, 0.4468, 0.7894], ["O", 0.9973, 0.7274, 0.6969], ["O", 0.499, 0.009, 0.6445], ["O", 0.8569, 0.9895, 0.9116], ["B", 0.6382, 0.8182, 0.8217], ["Mg", 0.0379, 0.8697, 0.6655], ["Mg", 0.1601, 0.6566, 0.6667], ["O", 0.5396, 0.5141, 0.6443], ["Mg", 0.6366, 0.171, 0.67], ["O", 0.8794, 0.6948, 0.7876], ["O", 0.275, 0.3514, 0.6935], ["O", 0.0355, 0.806, 0.9118], ["Mg", 0.9822, 0.0505, 0.871], ["O", 0.021, 0.5138, 0.9622], ["O", 0.1744, 0.3584, 0.6468], ["B", 0.7065, 0.8447, 0.7664], ["O", 0.8117, 0.8196, 0.7515], ["O", 0.1682, 0.8286, 0.9644], ["Mg", 0.6801, 0.1667, 0.9461], ["Mg", 0.2921, 0.0975, 0.8209], ["Mg", 0.4798, 0.8822, 0.9296], ["O", 0.3551, 0.9461, 0.9096], ["Mg", 0.8262, 0.5416, 0.7107], ["O", 0.6595, 0.0428, 0.9109], ["B", 0.7657, 0.0825, 0.7155], ["Mg", 0.4927, 0.2267, 0.8681], ["Mg", 0.0038, 0.1378, 0.9422], ["O", 0.0593, 0.6169, 0.8178], ["O", 0.496, 0.6776, 0.9201], ["O", 0.5019, 0.7971, 0.8184], ["Mg", 0.8591, 0.2171, 0.7754], ["O", 0.1045, 0.8861, 0.7397], ["O", 0.7038, 0.349, 0.642], ["O", 0.6588, 0.8436, 0.6458], ["O", 0.1684, 0.3228, 0.9638], ["B", 0.3606, 0.8546, 0.7345], ["O", 0.213, 0.0227, 0.6837], ["O", 0.9728, 0.8354, 0.8622], ["Mg", 0.9952, 0.6723, 0.9455], ["O", 0.6112, 0.8709, 0.7546], ["O", 0.6729, 0.3279, 0.9621], ["O", 0.9851, 0.1318, 0.7749], ["B", 0.6233, 0.4267, 0.7639], ["O", 0.9447, 0.3644, 0.8119], ["O", 0.686, 0.5185, 0.8339], ["O", 0.9684, 0.0789, 0.8261], ["O", 0.8607, 0.1481, 0.8766], ["O", 0.1493, 0.8076, 0.6432], ["O", 0.2148, 0.1935, 0.7351], ["B", 0.3938, 0.5682, 0.9005], ["Mg", 0.179, 0.4954, 0.946], ["B", 0.3356, 0.1228, 0.6706], ["O", 0.3049, 0.7695, 0.7603], ["B", 0.2002, 0.4077, 0.6753], ["O", 0.6305, 0.7889, 0.9633], ["Mg", 0.6519, 0.6393, 0.8668], ["B", 0.6738, 0.5794, 0.6585], ["O", 0.2759, 0.7858, 0.8674]]}, "definitions": "The barrier for holes is the channel's valence edge less the insulator's, and that for electrons is the insulator's conduction edge less the channel's. By our own rule, the glass's valence edge passes over one filled level for every 20 anions, which in oxides usually puts it 0.2 to 0.7 eV under the highest, and with nitrogen can put it further. Its conduction edge passes over up to as many empty levels that are spread over fewer than ten atoms.", "run_times": ["r²SCAN and HSE06 on the channel's crystal (8 atoms): 8 s on 16 vCPUs (Intel Xeon).", "melt, quench and vibrations of the glass with PET-MAD, 6 runs (132 atoms): 3,853 to 4,611 s each on 4 vCPUs (AMD EPYC).", "r²SCAN relaxation of the glass in the DFT code, 6 runs (132 atoms): 146 to 517 s each on 16 vCPUs (AMD EPYC, Intel Xeon).", "levels of the glass in the DFT code, once with HSE06 and twice with dielectric-dependent PBE0, 6 runs (132 atoms): 343 to 592 s each on 16 vCPUs (Intel Xeon).", "melt and quench of the insulator on the channel with PET-MAD, 10 runs (301 atoms): 1,231 to 1,827 s each on 16 vCPUs (AMD EPYC).", "r²SCAN relaxation of the stack in the DFT code, 10 runs (397 atoms): 206 to 547 s each on 16 vCPUs (Intel Xeon)."]}